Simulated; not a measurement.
{"formula": "AmSiF7", "space_group": "P2_1", "property": "effective masses", "method": {"name": "r²SCAN without spin–orbit coupling or phonons, as the bare bands' conductivity masses, averaged over each edge's carriers at 300 K", "program": "The DFT code and BoltzTraP2 26.3.1"}, "notes": ["A carrier's mass is the harmonic mean over directions.", "The distance to the next band is the least at one k-point, among the states within 0.1 eV of the edge.", "A density-of-states mass is that of one band with both spins which would hold as many carriers.", "The moments are held in their order, which a real crystal may have lost at 300 K. Another order, even of nearly the same energy, can halve or double a heavy mass.", "Values are capped at 50 mₑ. A heavier mass is only rough, and the interpolation's noise can make it far too light.", "In reality an actinide's 5f bands are much changed by spin–orbit coupling and by correlation, which are left out, so the figures for any edge that is made of them are only a rough guide.", "Coordinates of k are in the reciprocal axes of the conventional cell.", "The remaining notes are on the crystal's structure and ground state.", "Nearly all the compounds of Am from which the hull is built are copies of like elements' compounds, so a missing competing phase is likelier than usual.", "A partly filled 5f shell has several states in r²SCAN, and a calculation can end in one that is up to 0.1 eV per atom above the lowest, with another gap and another ranking of the magnetic orders. In our tests against measurement, r²SCAN bound trivalent americium too weakly, by about 0.8 eV for each Am atom, and tetravalent by 0.4. So it can make americium divalent where it really isn't.", "The ground state's moments on americium are the spins alone, without the orbital moments that spin–orbit coupling brings. In trivalent americium, the usual kind, the orbital moment cancels the spin, so americium may really have no moment.", "r²SCAN puts the filled 5f levels of americium too high and the empty ones too low, so the real gap may be much wider than r²SCAN's, as it was by 1.5 to 2 eV in our tests of three dioxides.", "The ground state's two gaps alone don't show whether spin–orbit coupling has inverted the bands.", "With spin–orbit coupling a gap in r²SCAN is usually too narrow, unless the bands are inverted, so it needn't be nearer the real one than the gap without.", "r²SCAN can choose the wrong magnetic order, or give one to a crystal that really has none."], "caution": "Some of these results are doubtful; see the notes after them.", "values": {"electron_mass_mₑ": "over 50", "electron_masses_by_direction_mₑ": {"at 2° from [10−1]": "over 50", "across that direction": "over 50"}, "electron_density_of_states_mass_mₑ": 20, "effective_density_of_conduction_states_at_300_K_per_cm3": 2.2e+21, "conduction_bottom_at": "Γ", "distance_to_the_next_conduction_band_of_its_spin_eV": 0.0, "distance_to_the_conduction_bottom_of_the_other_spin_eV": 2.61, "hole_mass_mₑ": "over 50", "hole_masses_by_direction_mₑ": {"along b": "over 50", "at 2° from c": "over 50", "at 2° from the normal to the bc plane": "over 50"}, "hole_density_of_states_mass_mₑ": 26, "effective_density_of_valence_states_at_300_K_per_cm3": 3.2e+21, "valence_top_at": "zone-boundary point k = (0.5, 0, 0)", "distance_to_the_next_valence_band_of_its_spin_eV": 0.0, "distance_to_the_valence_top_of_the_other_spin_eV": "over 3"}, "structure": {"cell": {"a": 6.046, "b": 5.108, "c": 7.857, "beta": 101.75}, "sites": [["Am", "2a", 0.1633, 0, 0.1884], ["Si", "2a", 0.3067, 0.0153, 0.7188], ["F", "2a", 0.1069, 0.7827, 0.7146], ["F", "2a", 0.1041, 0.588, 0.0543], ["F", "2a", 0.1039, 0.2492, 0.6948], ["F", "2a", 0.2713, -0.0011, 0.5002], ["F", "2a", 0.3428, 0.0353, 0.938], ["F", "2a", 0.4976, 0.751, 0.2773], ["F", "2a", 0.4881, 0.2871, 0.2615]], "relaxed_in": "r²SCAN", "starting_structure": "a guess, made by putting other elements into another crystal's structure, with its cell estimated from like compounds, by learned potentials and a fit to DFT's volumes"}, "ground_state": {"method": "r²SCAN", "program": "dft", "energy_above_hull_meV_per_atom": 0, "magnetic_order": "ferromagnetic", "kind_of_order_is_decided_in_this_method": false}, "notes_on_the_results": {"notes": ["Electrons, whose edge lies at Γ: 240 mₑ at 2° from [10−1] and 120 across that direction, with a harmonic mean of 150. Their density-of-states mass, that of one band with both spins which would hold as many carriers as all their valleys do, is 19.6 mₑ. At the edge's own wavevector, the next band of its spin lies 0.06 eV higher. Among the states within 0.1 eV of the edge, that vertical distance falls to zero. The other spin's edge lies about 2.61 eV higher.", "The valence band comes within 0.02 eV of its top at Γ too.", "Holes, whose edge lies at the zone-boundary point k = (0.5, 0, 0): 81 mₑ along b, 890 at 2° from c and 1200 at 2° from the normal to the bc plane, with a harmonic mean of 210. Their band comes within 0.02 eV of that edge at Γ, where the gap counts as direct. Their density-of-states mass, that of one band with both spins which would hold as many carriers as all their valleys do, is 25.6 mₑ. At the edge's own wavevector, the next band of its spin lies 0.04 eV lower. Among the states within 0.1 eV of the edge, that vertical distance falls to zero. The other spin's edge lies about 3.24 eV lower.", "The gap of these bands, 0.79 eV, is well under HSE06's, 3.71, so their edges may be other states than the real ones, or have other shapes.", "The remaining notes are on the crystal's structure and ground state.", "The magnetic order is undecided, since the lowest states are too close to rank with confidence."], "on_the_method": {"known_error": "We have no test on magnets or on bands as narrow as its electrons' and holes', whose masses depend strongly on the functional, and whose real carriers often hop as small polarons."}}, "run_times": {"this_property": ["r²SCAN single point with band energies, 4 runs (18 atoms, 200 k-points, spin-polarised): from 2.1 min to 4.4 min (both of those: bands at 320 k-points) on 16 vCPUs, summing to 12 min.", "BoltzTraP2, band interpolation and Boltzmann transport (18 atoms, 8 bands, 73 irreducible k-points): 3 s on 4 vCPUs (AMD EPYC).", "Together these used 3.1 vCPU-hours."]}}